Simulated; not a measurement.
{"material": "amorphous Al₅₂Ca₃₅Si₁₃ oxide", "nominal_atomic_percent": {"Al": 21.76, "Ca": 14.64, "O": 58.16, "Si": 5.44}, "how_its_cells_were_made": "The learned potential PET-MAD-S 1.6 cooled 6 melts of about 101 atoms (starting temperature 3200 to 3800 K) at 71 to 83 K/ps, with its pressure corrected to DFT's, to 45% of their starting temperature, and then to 300 K in a few ps. VASP, in r²SCAN+rVV10 without spin, then relaxed each glass's atoms and volume at 0 K. Springs kept the hot anions from pairing. So fast a quench leaves more disorder than a real glass has, and the composition may really crystallise or unmix.", "cell": "Number 4 of 6. One cell's values scatter about the glass's.", "atoms_in_the_cell": {"Al": 22, "Ca": 14, "O": 59, "Si": 6}, "structure": {"method": "A learned potential's quench, last relaxed in r²SCAN+rVV10 by our DFT code.", "cubic_cell_side_angstrom": 10.961, "positions_angstrom": {"Al": [[8.77, 5.28, 3.79], [9.47, 10.05, 0.04], [3.24, 4.62, 5.37], [9.88, 7.52, 5.24], [4.17, 1.4, 9.32], [2.69, 4.17, 8.22], [6.04, 0.98, 6.64], [5.26, 2.62, 1.08], [9.19, 2.18, 10.41], [9.83, 6.84, 1.87], [2.78, 2.56, 3.13], [6.34, 5.27, 5.71], [10.48, 3.4, 2.46], [1.95, 8.39, 6.46], [7.27, 3.18, 3.33], [1.38, 8.8, 2.13], [9.66, 9.71, 3.21], [7.93, 3.57, 7.85], [5.43, 0.93, 3.74], [1.67, 10.78, 10.95], [7.44, 6.93, 7.41], [10.96, 2.82, 8.0]], "Ca": [[7.78, 4.88, 0.34], [1.68, 5.77, 2.36], [3.71, 9.72, 8.24], [9.39, 1.91, 5.47], [5.49, 9.14, 5.01], [1.95, 7.68, 10.22], [10.94, 5.78, 7.41], [4.66, 10.16, 0.94], [0.27, 10.81, 8.15], [6.94, 8.22, 2.2], [1.12, 3.07, 10.88], [4.31, 6.57, 7.39], [2.51, 1.21, 5.93], [7.38, 10.46, 9.01]], "O": [[2.21, 0.91, 3.53], [8.16, 6.31, 2.43], [0.09, 7.21, 9.22], [0.39, 10.15, 2.83], [9.91, 3.17, 0.78], [6.3, 7.05, 6.0], [2.44, 9.57, 0.99], [3.5, 7.97, 5.52], [2.01, 10.12, 6.75], [8.07, 3.31, 9.61], [0.49, 1.72, 6.76], [3.21, 5.74, 4.03], [8.94, 8.91, 9.76], [0.46, 7.68, 6.0], [4.79, 0.66, 5.4], [10.45, 5.28, 2.64], [6.9, 10.32, 6.39], [9.04, 10.43, 4.7], [9.37, 5.89, 5.31], [9.82, 8.01, 3.56], [6.23, 7.78, 8.57], [4.78, 4.72, 6.09], [5.0, 7.66, 3.35], [6.46, 8.84, 0.12], [6.91, 1.73, 4.14], [10.66, 1.87, 9.44], [2.92, 6.09, 0.55], [3.71, 5.26, 9.17], [6.79, 3.24, 1.64], [1.03, 4.05, 8.8], [0.44, 7.56, 1.38], [1.5, 3.46, 2.24], [1.24, 1.08, 1.11], [7.15, 5.07, 7.29], [5.65, 10.33, 2.99], [9.61, 3.63, 7.26], [8.92, 9.59, 1.66], [8.58, 0.55, 10.59], [4.37, 3.93, 0.39], [9.19, 10.79, 7.33], [2.58, 7.83, 7.99], [4.45, 2.06, 2.6], [2.77, 0.28, 9.68], [0.2, 10.09, 10.44], [9.21, 6.66, 0.15], [8.63, 8.34, 6.29], [7.24, 2.19, 6.99], [4.19, 8.5, 10.07], [5.26, 0.49, 8.21], [8.75, 6.59, 8.49], [5.01, 1.33, 10.88], [3.4, 2.6, 8.33], [2.29, 5.07, 6.76], [9.02, 3.49, 3.55], [5.57, 6.28, 10.74], [7.02, 4.69, 4.24], [2.3, 7.94, 3.26], [10.63, 1.68, 3.2], [2.84, 3.1, 4.74]], "Si": [[8.49, 9.97, 6.18], [3.59, 7.32, 3.99], [9.53, 7.38, 9.67], [0.87, 0.77, 2.67], [5.65, 7.84, 10.11], [4.13, 5.38, 10.74]]}}, "density": {"method": "The volume that VASP's r²SCAN+rVV10 gave after the learned potential's quench.", "known_error": "It was 4% from the measured density (root mean square) in 45 oxide glasses and dense films.", "g_per_cm3": 2.86}, "thermal_conductivity": {"method": "Calculated by the harmonic theory of Allen and Feldman, in r²SCAN+rVV10 without spin, by our plane-wave PAW DFT code. That relaxed the cell's atoms again at its volume, to 0.003 eV/Å, and found its force constants by perturbation theory, at 500 eV and Γ. They were interpolated to 4×4×4 wavevectors, with the long-ranged forces of the Born charges. A mode's diffusivity sums its couplings to the others by the heat flux, and we gave that sum's delta function a Gaussian's standard deviation of 1.3 meV, which is four spacings of the lower half of the modes. The modes have Bose–Einstein statistics, and the structure is frozen at every temperature. Anharmonicity, the long free paths of sound waves, any electrons' heat and a film's interfaces are left out.", "known_error": "It usually reads low, and it failed its check on films. For about 55 bulk oxide glasses at room temperature, it gave a median 0.8 of the measured value, and 0.65 to 1.1 for eight in ten. About a quarter of those were measured as diffusivities, which we multiplied by our own heat capacities. For 19 oxide and nitride films the median was 0.8 too, but that range was 0.5 to 1.6, and it predicted the changes between one laboratory's films no better than assuming none. In–Zn and In–Ga–Zn oxides read 0.45 to 0.75, and no oxide of Hf or Zr could be checked. Other temperatures are nearly unchecked, and the cold values can be much lower still, as Si₃N₄'s was at 100 K.", "at_300_k_w_per_m_k": 1.08, "along_x_y_and_z_at_300_k_w_per_m_k": [1.01, 1.08, 1.15], "by_temperature_w_per_m_k": {"100 K": 0.539, "150 K": 0.76, "200 K": 0.908, "250 K": 1.01, "300 K": 1.08, "400 K": 1.17, "500 K": 1.22, "600 K": 1.26}}, "dielectric_response": {"method": "Perturbation theory in r²SCAN+rVV10 by our DFT code, on a shifted 2×2×2 mesh, with the ions' part from the harmonic modes at Γ. One soft mode can dominate that part in a cell.", "known_error": "These weren't themselves checked against measurements. In 356 oxide cells both constants were a median 2% above those of a method in VASP, whose static constant erred by about 25% against measured oxides. That one was 1.6 to 1.8 times too high for five of nine films with much La or Zr, and only 0.4 to 0.6 of the four highest measured constants, those of Nb₂O₅, SrTa₂O₆, LaLuO₃ and a bismuth borate.", "electronic_dielectric_constant": 2.73, "static_dielectric_constant": 8.58, "mean_born_charges_e": {"Al": 2.59, "Ca": 2.33, "O": -1.83, "Si": 3.02}}, "run_times": ["r²SCAN+rVV10 relaxation, perturbation theory with a field and Allen–Feldman sums in our DFT code (101 atoms): 469 s on 16 vCPUs (AMD EPYC)."]}